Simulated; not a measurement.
{"formula": "DyCuW2O8", "space_group": "P-1", "property": "band gap under pressure", "method": {"name": "r²SCAN, from cells of slightly less and more volume with the shape and atoms relaxed, at 0 K", "program": "our DFT code", "known_error": "In our tests of r²SCAN on nine mostly stiff crystals without moments, the gap's dE/d ln V was on average 1.0 eV from the measured one and its dE/dP 7 meV per GPa, though a soft crystal's error per GPa can be many times that; none of those tests used our PAW files with 4f in the core."}, "notes": ["With 4f held in the core, the band edges are those of the other electrons, and the real crystal may have a 4f level between them.", "The slopes leave out spin–orbit coupling, which can change them.", "The remaining notes are on the crystal's structure and ground state.", "Dy is calculated as trivalent, with its 4f electrons held in the core, so their moment and levels are left out. Its PAW file is pslibrary's, regenerated with an added f projector that was set by agreement with VASP.", "r²SCAN binds monovalent Cu in oxides too weakly against divalent Cu and the metal, by about 0.1 eV for each Cu atom in our test against measurement. So it makes Cu₂O unstable against CuO and Cu, though the real one is stable.", "r²SCAN puts Cu's and Ag's filled d levels too high, so such a compound's gap is typically 0.8 to 1.5 eV too narrow, and can close.", "The ground state's values with spin–orbit coupling are our DFT code's without it, plus the changes that VASP finds in r²SCAN, since our DFT code can't add it with our PAW files that hold 4f electrons in the core."], "caution": "Some of these results are doubtful; see the notes after them.", "values": {"gap_slope_with_pressure_meV_per_GPa": -43.9, "gap_slope_with_log_volume_eV": 3.81, "least_direct_gap_slope_with_log_volume_eV": null, "hydrostatic_bulk_modulus_GPa": 86.9}, "structure": {"cell": {"a": 5, "b": 6.012, "c": 6.029, "alpha": 109.62, "beta": 91.91, "gamma": 113.22}, "sites": [["Dy", "1a", 0, 0, 0], ["Cu", "1f", 0.5, 0, 0.5], ["W", "2i", 0.2436, 0.4797, 0.6715], ["O", "2i", 0.0061, 0.2544, 0.7868], ["O", "2i", 0.0327, 0.6936, 0.6687], ["O", "2i", 0.4563, 0.2954, 0.5238], ["O", "2i", 0.4907, 0.2661, 0.0711]], "relaxed_in": "r²SCAN", "starting_structure": "a calculated one from the Materials Project"}, "ground_state": {"method": "r²SCAN", "program": "our DFT code", "energy_above_hull_meV_per_atom": 27, "band_gap_eV": 1.32, "band_gap_with_spin_orbit_eV": 1.28, "magnetic_order_without_4f_moments": "none"}, "notes_on_the_results": {"notes": ["With 2% less and more volume (steps of 0.02 in ln V), and the shape and atoms relaxed, the pressure changes by +1.79 and −1.69 GPa, which is a bulk modulus of 86.9 GPa. Each 1% of volume changes a by 0.29%, b by −0.01% and c by 0.60%, and the angles too.", "The r²SCAN gap changes by −78 meV when squeezed and by +75 meV when stretched, so dE/d ln V is 3.81 eV and dE/dP is −43.9 meV per GPa.", "The least direct gap changes by −72 meV when squeezed and by +59 meV when stretched. Those make no single slope. The squeezed side alone gives a dE/d ln V of 3.61 eV and the stretched side 2.95, and neither counts as a result."]}, "run_times": {"this_property": ["Our DFT code, r²SCAN relaxation in a fixed cell, 9 runs (12 atoms, 252 k-points): from 19 s (3 steps) to 33 s (5 steps) on 16 vCPUs (AMD EPYC), summing to 3.8 min.", "Our DFT code, r²SCAN single point with band energies, 3 runs (12 atoms, 64 k-points): from 8 s (bands at 127 k-points) to 8 s (bands at 109 k-points) on 16 vCPUs (AMD EPYC), summing to 24 s.", "Together these used 67 vCPU-minutes."]}}